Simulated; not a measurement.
{"formula": "Rb2Hg3Te2", "space_group": "C2/m", "property": "relaxed structure and formation energy", "method": {"name": "r²SCAN+rVV10", "program": "dft"}, "notes": ["The values with spin–orbit coupling rest on a further run, with no atom moved. All the others leave it out.", "The hull is built from a list of measured and predicted phases of these elements, in the same method. Most of those were relaxed by a learned potential and then loosely by DFT, which in a few left the potential's cell as it was.", "A label such as Hg1 counts that element's sites, in the structure's order.", "The formation energy is relative to bcc Rb, solid Hg and trigonal Te.", "Our list of phases has no other structure of this formula, so none was compared.", "Its two gaps alone don't show whether spin–orbit coupling has inverted the bands.", "With spin–orbit coupling a gap in r²SCAN+rVV10 is usually too narrow, unless the bands are inverted, so it needn't be nearer the real one than the gap without."], "caution": "Some of these results are doubtful; see the notes after them.", "values": {"formation_energy_eV_per_atom": -0.596, "energy_above_hull_meV_per_atom": 50, "cohesive_energy_eV_per_atom": 1.87, "band_gap_eV": 0.45, "gap_is_direct": true, "least_direct_gap_eV": 0.45, "density_g_per_cm3": 7.3, "volume_Å3_per_atom": 33.41, "magnetic_order": "none", "formation_energy_with_spin_orbit_eV_per_atom": -0.592, "band_gap_with_spin_orbit_eV": 0.28, "least_direct_gap_with_spin_orbit_eV": 0.28, "dimensions_of_bonding": 3, "is_polar": false, "nearest_neighbours_Å": {"Hg–Hg": 2.75, "Hg–Te": 3.06, "Rb–Hg": 3.58}, "neighbours": {"Rb": "7 Hg at 3.58 to 4.00 Å and 5 Te at 3.60 to 3.88 Å [distorted RbTe₅ trigonal bipyramid]", "Hg1": "2 Hg at 3.41 Å and 4 Rb at 3.58 Å", "Hg2": "2 Hg at 2.75 and 3.41 Å, 3 Te at 3.06 Å and 5 Rb (2 at 3.60, 1 at 3.90 and 2 at 4.00 Å)", "Te": "3 Hg at 3.06 Å and 5 Rb at 3.60 to 3.88 Å"}, "lowest_mixture_of_other_formulas": [{"formula": "Rb2HgTe2", "space_group": "Ibam", "share_of_atoms": 0.714, "formation_energy_eV_per_atom": -0.904, "structure_is_from": "OQMD"}, {"formula": "Hg", "share_of_atoms": 0.286}], "energy_above_that_mixture_meV_per_atom": 50}, "structure": {"cell": {"a": 12.041, "b": 5.208, "c": 7.568, "beta": 99.75}, "sites": [["Rb", "4i", 0.3706, 0, 0.2189], ["Hg", "2a", 0, 0, 0], ["Hg", "4i", 0.104, 0, 0.4482], ["Te", "4i", 0.325, 0, 0.7147]], "relaxed_in": "r²SCAN+rVV10", "before_relaxation": {"source": "a calculated one from the Alexandria database", "space_group": "C2/m", "cell": {"a": 12.241, "b": 5.325, "c": 7.877, "beta": 100.54}, "sites": [["Rb", "4i", 0.3663, 0, 0.2157], ["Hg", "2a", 0, 0, 0], ["Hg", "4i", 0.106, 0, 0.4537], ["Te", "4i", 0.3274, 0, 0.7103]]}}, "notes_on_the_results": {"notes": ["DFT reaches this structure both by itself and after a learned potential has taken the relaxation's first steps. No distortion of lower symmetry was looked for, except any that an order of spins or orbitals brings, so the crystal may be unstable against one.", "With a gap as narrow as this crystal's, r²SCAN+rVV10 can put the wrong valley lowest, as it does in Ge.", "Through its 3 Te, Hg2 shares edges with 2 Hg, and corners with 2 Hg (Hg–Te–Hg 116°). That count leaves out Rb.", "No moments survive from a start with parallel spins.", "The band gap is direct, at the zone-boundary point k = (1, 0, 0). Here k is in the reciprocal axes of the conventional cell.", "In r²SCAN+rVV10, a gap as narrow as this crystal's is often half the real one, or less."], "on_the_method": {"known_error": "On compounds with a large volume per atom in our tests, it missed measured formation enthalpies by 0.06 eV per atom and volumes by 1.7% on average. Its competing phases and elements may have used any of our builds. Put on one zero, their energies agreed within 0.13 meV per atom in nine of ten, but about one magnetic run in fifty ended in another state."}}, "run_times": {"relaxation_and_ground_state": ["The learned potential PET-MAD, first guess at the structure, which DFT may not use (7 atoms): 10 s on 4 vCPUs (AMD EPYC).", "r²SCAN+rVV10 single point, 6 runs (7 atoms): from 9 s (36 k-points, spin-polarised) to 20 s (240 k-points) on 4 vCPUs (Intel Xeon), summing to 78 s.", "r²SCAN+rVV10 relaxation (7 atoms, 72 k-points, 9 steps): 20 s on 16 vCPUs (Intel Xeon).", "r²SCAN+rVV10 relaxation (7 atoms, 36 k-points, 7 steps): 30 s on 4 vCPUs (Intel Xeon).", "r²SCAN+rVV10 single point with band energies (7 atoms, 100 k-points, bands at 154 k-points): 12 s on 16 vCPUs (Intel Xeon).", "r²SCAN+rVV10 single point with band energies (7 atoms, 100 k-points, bands at 5 k-points): 13 s on 4 vCPUs (Intel Xeon).", "r²SCAN+rVV10+SOC single point with band energies, 2 runs (7 atoms, 50 k-points): 9 s (with a search for the band edges over many further k-points) and 13 s (bands at 10 k-points) on 16 vCPUs (Intel Xeon).", "Together these used 23 vCPU-minutes."]}}